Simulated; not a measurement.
{"formula": "Nb3RuIr2", "space_group": "Cmmm", "property": "orbital make-up of the electronic states", "method": {"name": "r²SCAN, with Löwdin's projections of the states", "program": "our DFT code", "known_error": "In our tests on 61 crystals, our DFT code and VASP agreed within 0.05 eV on a centre and 1 point on a share nine times in ten, but another choice of orbitals often changes a share by 10 to 60% of itself, and typically moves a centre by 0.1 eV, or by 0.3 for an early metal's d and 0.7 for a metal's p."}, "notes": ["Our DFT code projects the states on free atoms' orbitals, made orthogonal by Löwdin's method, and our own script averages over energy, so counts and shares are approximate.", "A shell's centre is the mean energy of the middle 80% of its filled states, over all its element's atoms, and its marks are the means around their 10% and 90% points. Its count includes its share of the bonds, so a formally empty shell has one too.", "Energies are from the Fermi level, and states are counted down to −12 eV, or −17 for Nb 4d. A shell may have gaps between its marks, so its centre is a mean and needn't be a level. Weight in a distant band can pull a mark far out, and the centre too.", "Densities of states are of both spins, and are converged to about 5%, except beside narrow peaks and in dips. Those at the Fermi level are averaged over about 0.1 eV, so beside a steep edge they take in its tail.", "The rest of the states lies in shells that aren't named, such as most elements' outer s, or in no orbital, as between the atoms. Most metals' empty p shells aren't projected on, so their neighbours' counts and shares take in part of that weight.", "These states are calculated without spin–orbit coupling, which would split Ir 5d."], "structure": {"cell": {"a": 4.103, "b": 12.307, "c": 3.763}, "sites": [["Nb", "2a", 0, 0, 0], ["Nb", "4i", 0, 0.3342, 0], ["Ru", "2c", 0.5, 0, 0.5], ["Ir", "4j", 0, 0.1681, 0.5]], "relaxed_in": "r²SCAN", "starting_structure": "a calculated one from the Alexandria database"}, "values": {"filled_shells": {"Nb 4d": {"electrons_per_atom": 4.1, "centre_eV": -2.71, "lower_mark_eV": -5.2, "upper_mark_eV": -0.4}, "Ru 4d": {"electrons_per_atom": 7.3, "centre_eV": -2.52, "lower_mark_eV": -4.6, "upper_mark_eV": -0.7}, "Ir 5d": {"electrons_per_atom": 7.9, "centre_eV": -3.28, "lower_mark_eV": -5.1, "upper_mark_eV": -1.1}}, "states_at_the_fermi_level_per_eV_per_atom": 0.85, "mean_states_per_eV_per_atom_in_ranges_from_the_fermi_level": {"−1.5 to 0 eV": 0.96, "−0.3 to 0 eV": 1.01, "0 to 0.3 eV": 0.81, "0 to 1.5 eV": 0.62}, "shares_at_the_fermi_level_percent": {"Nb 4d": 58, "Ir 5d": 18, "Ru 4d": 13, "the rest": 11}, "states_at_the_fermi_level_per_eV_per_atom_of_its_element": {"Nb 4d": 0.98, "Ru 4d": 0.69, "Ir 5d": 0.47}}, "ground_state": {"method": "r²SCAN", "program": "our DFT code", "energy_above_hull_meV_per_atom": 66, "magnetic_order": "none"}, "notes_on_the_results": {"notes": ["Within 1.5 eV of the Fermi level the density of states, per eV and atom and averaged over about 0.1 eV, is highest (1.23) at −0.45 eV. Within 1.5 eV of the Fermi level it is lowest (0.38) at +1.20 eV."]}, "run_times": {"this_property": ["Our DFT code, r²SCAN single point with density of states (6 atoms, 810 k-points, 5,202-point k-mesh for the density of states): 21 s on 16 vCPUs (AMD EPYC)."]}}